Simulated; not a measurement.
{"formula": "SrPuV2O8", "space_group": "I-4m2", "property": "magnetic ground state among collinear orders", "method": {"name": "r²SCAN", "program": "dft", "known_error": "On compounds of Ce, Yb and the actinides in our tests, it told rightly whether a magnet has a net moment or is an antiferromagnet in 29 of 41, and gave moments to 30 of 43 that have no magnetic order."}, "notes": ["The moments are spins alone, and a site's is that within a sphere whose radius is about 0.4 of its atom's shortest bond.", "The values with spin–orbit coupling rest on a further run, with no atom moved and the spins started along c. All the others leave it out. A small change in an actinide's spin doesn't show that the coupling matters little.", "A partly filled 5f shell has several states in r²SCAN, and a calculation can end in one that is up to 0.1 eV per atom above the lowest, with another gap and another ranking of the magnetic orders.", "The moments on plutonium are the spins alone, without the orbital moment, which opposes the spin and is usually as large or larger. The real moments on plutonium, and their order, may be quite different, or they may vanish.", "r²SCAN puts the filled 5f levels of plutonium too high and the empty ones too low, so the real gap may be much wider than r²SCAN's, as it was by 1.5 to 2 eV in our tests of three dioxides."], "caution": "Some of these results are doubtful; see the notes after them.", "values": {"magnetic_order": "ferromagnetic", "kind_of_order_is_decided_in_this_method": false, "net_moment_μB_per_formula_unit": 4.0, "magnetisation_T": 0.27, "site_moments_μB": {"Pu": 3.6}, "with_spin_orbit": {"sizes_of_spin_moments_μB": {"Pu": 3.43}, "net_spin_moment_μB_per_formula_unit": 3.84}, "without_it_on_the_same_k_points": {"sizes_of_spin_moments_μB": {"Pu": 3.6}, "net_spin_moment_μB_per_formula_unit": 4.0}, "list_of_orders_from_another_structure_or_filling": [{"order": "spins opposed in half of the Pu–Pu pairs at 6.08 Å, all at 6.38 Å and half at 7.33 Å", "energy_meV_per_magnetic_atom": -514}, {"order": "spins opposed in all of the Pu–Pu pairs at 6.08 Å, none at 6.38 Å and none at 7.33 Å", "energy_meV_per_magnetic_atom": -416}, {"order": "spins opposed in half of the Pu–Pu pairs at 6.08 Å, none at 6.38 Å and all at 7.33 Å", "energy_meV_per_magnetic_atom": -416}, {"order": "parallel spins", "energy_meV_per_magnetic_atom": 0}]}, "structure": {"cell": {"a": 7.333, "c": 6.376}, "sites": [["Sr", "2a", 0, 0, 0], ["Pu", "2c", 0, 0.5, 0.25], ["V", "2b", 0, 0, 0.5], ["V", "2d", 0, 0.5, 0.75], ["O", "8i", 0.1884, 0, 0.6597], ["O", "8i", 0.3283, 0, 0.0692]], "relaxed_in": "r²SCAN", "starting_structure": "a calculated one from the Alexandria database"}, "ground_state": {"method": "r²SCAN", "program": "dft", "energy_above_hull_meV_per_atom": 0}, "notes_on_the_results": {"notes": ["By their coarse meshes of k-points, the list's energies can be several meV off.", "The magnetic order is undecided, since the lowest states are too close to rank with confidence. One of them has opposed spins and no net moment, and the values are for another.", "No state is clearly lower than this one, of those found from 15 collinear starts. The list's distances and energies, per Pu, are from rougher runs with fewer k-points, on the structure to which parallel spins first relaxed. With the two compared states relaxed and with the full k-points, the best other state lies 0.1 meV per Pu lower. That is so slight that parallel spins are shown by convention. The gap depends on the order: in r²SCAN and on the same k-points, another state, with opposed spins and no net moment, has a gap that is 0.10 eV wider. The list leaves out further states, from −417 up. In the list, the state at 0 is a metal.", "Parallel spins gain 530 meV per Pu on leaving the crystal's symmetry, under which the electrons share a degenerate level's orbitals equally. That comes from filling some of those orbitals rather than others, together with the distortion, and mostly from the filling if the atoms hardly move.", "Spin–orbit coupling, which the search of orders leaves out, splits an f shell's levels by itself, so the real crystal may gain nothing by distorting.", "A distortion to a lower symmetry strains the crystal by up to 0.3% and shifts atoms by up to 0.05 Å, which is averaged out in the structure that is given. Before that averaging, Pu has 8 O at 2.30 to 2.41 Å.", "The list is from before parallel spins gained 530 meV per Pu, so its differences hold much of that gain, and aren't couplings of the spins."]}}